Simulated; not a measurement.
{"series": "Reduction of Mo(V) with 1 × L, at a net charge of −1, to Mo(IV), with a proton for each electron", "what_changes": "the ligand L", "about": "These values are gathered from the members' own records, and the series may have further members that aren't given here. A pair of members is compared in the methods that have both. The methods disagree on it if two put it in opposite orders, each by more than any stated margin, and it's otherwise too close to tell if one is within that margin. Signs are counted likewise. A percentage is null where the mean size is within the margin. Agreement between methods doesn't show that they're right.", "quantities": [{"quantity": "standard potential against the hydrogen electrode, in V, with 12 outer waters", "methods_and_checks": ["Single points in def2-TZVPD and SMD water, with any CCSD(T) in a local approximation (DLPNO) and near its basis limit, on B3LYP-D4's structures and vibrations of the lowest forms that a learned potential proposed, at 25 °C. Any CCSD(T) has ωB97M-V's outer waters. All methods share their arrangements, which scatter by about 6 kJ/mol a solute, so small differences between members may be chance. Against 76 potentials that were measured, or follow from measured constants, ωB97M-V's values with 12 outer waters were 0.20 V off on average (34% of their mean size), with a mean error of +0.12. The other methods' average misses were: PBE0-D3(BJ) 0.19, r²SCAN-D4 0.31, CCSD(T) 0.08 (on 12). Between like-charged cases that differ only in the ion or the ligand, the 104 changes were off by 35% of their measured mean size, and 96% of the 83 of 0.2 V or more had the right sign. Within one oxidation state, the 46 changes were off by 14% of their measured mean size, and 100% of the 35 of 0.2 V or more had the right sign. The check of ωB97M-V, whose marks were 0.3 V, 50% and 85%, was passed."], "members": [{"member": "chloride", "note": "[MoOCl(OH)₃(H₂O)]⁻ + H⁺ + e⁻ ⇌ [MoCl(OH)₄(H₂O)]⁻.", "ωB97M-V": -0.12, "PBE0-D3(BJ)": -0.21, "r²SCAN-D4": -0.44}, {"member": "fluoride", "note": "[MoOF(OH)₃(H₂O)]⁻ + H⁺ + e⁻ ⇌ [MoF(OH)₄(H₂O)]⁻.", "ωB97M-V": -0.3, "PBE0-D3(BJ)": -0.35, "r²SCAN-D4": -0.64}], "agreement": {"margin": 0.05, "all methods": {"on_each_member's_sign": {"agree": 2, "disagree": 0}, "on_each_pair's_order": {"agree": 1, "disagree": 0}}, "PBE0-D3(BJ) against ωB97M-V": {"on_each_member's_sign": {"agree": 2, "disagree": 0}, "on_each_pair's_order": {"agree": 1, "disagree": 0}, "mean_difference": -0.07, "mean_absolute_difference_as_percent_of_the_mean_size": 33.3, "mean_absolute_difference_in_changes_between_members_as_percent_of_their_mean_size": 22.2}, "r²SCAN-D4 against ωB97M-V": {"on_each_member's_sign": {"agree": 2, "disagree": 0}, "on_each_pair's_order": {"agree": 1, "disagree": 0}, "mean_difference": -0.33, "mean_absolute_difference_as_percent_of_the_mean_size": 157.1, "mean_absolute_difference_in_changes_between_members_as_percent_of_their_mean_size": 11.1}}}, {"quantity": "standard potential against the hydrogen electrode, in V, with no outer waters", "methods_and_checks": ["Single points in def2-TZVPD and SMD water, with any CCSD(T) in a local approximation (DLPNO) and near its basis limit, on B3LYP-D4's structures and vibrations of the lowest forms that a learned potential proposed, at 25 °C. Each species' form was chosen by ωB97M-V, allowing for outer waters, and so needn't be its lowest without them, or in another method. Against 76 potentials that were measured, or follow from measured constants, ωB97M-V's values with no outer waters were 0.47 V off on average (83% of their mean size), with a mean error of +0.43. The other methods' average misses were: PBE0-D3(BJ) 0.36, r²SCAN-D4 0.27, LC-ωPBE-D3(BJ) 0.44, CCSD(T) 0.29 (on 12). Between like-charged cases that differ only in the ion or the ligand, the 104 changes were off by 29% of their measured mean size, and 99% of the 83 of 0.2 V or more had the right sign. Within one oxidation state, the 46 changes were off by 18% of their measured mean size, and 100% of the 35 of 0.2 V or more had the right sign. The check of ωB97M-V, whose marks were 0.3 V, 50% and 85%, was missed."], "members": [{"member": "chloride", "note": "[MoOCl(OH)₃(H₂O)]⁻ + H⁺ + e⁻ ⇌ [MoCl(OH)₄(H₂O)]⁻.", "ωB97M-V": -0.28, "PBE0-D3(BJ)": -0.39, "r²SCAN-D4": -0.65, "LC-ωPBE-D3(BJ)": -0.23}, {"member": "fluoride", "note": "[MoOF(OH)₃(H₂O)]⁻ + H⁺ + e⁻ ⇌ [MoF(OH)₄(H₂O)]⁻.", "ωB97M-V": -0.48, "PBE0-D3(BJ)": -0.59, "r²SCAN-D4": -0.85, "LC-ωPBE-D3(BJ)": -0.42}], "agreement": {"margin": 0.05, "all methods": {"on_each_member's_sign": {"agree": 2, "disagree": 0}, "on_each_pair's_order": {"agree": 1, "disagree": 0}}, "PBE0-D3(BJ) against ωB97M-V": {"on_each_member's_sign": {"agree": 2, "disagree": 0}, "on_each_pair's_order": {"agree": 1, "disagree": 0}, "mean_difference": -0.11, "mean_absolute_difference_as_percent_of_the_mean_size": 28.9, "mean_absolute_difference_in_changes_between_members_as_percent_of_their_mean_size": 0.0}, "r²SCAN-D4 against ωB97M-V": {"on_each_member's_sign": {"agree": 2, "disagree": 0}, "on_each_pair's_order": {"agree": 1, "disagree": 0}, "mean_difference": -0.37, "mean_absolute_difference_as_percent_of_the_mean_size": 97.4, "mean_absolute_difference_in_changes_between_members_as_percent_of_their_mean_size": 0.0}, "LC-ωPBE-D3(BJ) against ωB97M-V": {"on_each_member's_sign": {"agree": 2, "disagree": 0}, "on_each_pair's_order": {"agree": 1, "disagree": 0}, "mean_difference": 0.055, "mean_absolute_difference_as_percent_of_the_mean_size": 14.5, "mean_absolute_difference_in_changes_between_members_as_percent_of_their_mean_size": 5.0}}}]}